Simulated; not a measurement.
{"formula": "SnSe", "space_group": "Pnma", "property": "point defect", "of": {"defect": "interstitial Se"}, "method": {"name": "HSE06 supercell at one k-point, with the atoms held where r²SCAN+rVV10 left them after a search in PBEsol, and corrected for its size", "program": "VASP 6.6.1, with our DFT code for the band gap and the permittivities, and pydefect 0.10.1 for the correction"}, "notes": ["Charges from 0 to −2 were calculated, in a supercell of 48 atoms whose images lie 10.0 Å apart. There, at one mean-value k-point, away from Γ, VASP relaxed eleven defect structures with PBEsol, and then, with r²SCAN+rVV10, the best at each charge that the defect held. A relaxation stops, often at its first step in the second functional, once it is predicted to gain under 4 meV more in the first or 8 meV in the second, and that gain is counted. One that runs out of steps may have up to 50 meV left. The size correction (after Kumagai and Oba) uses a static permittivity of 26 to 37 by axis.", "Only the nearest neighbours are listed, so longer bonds may be left out."], "caution": "Some of these results are doubtful; see the notes after them.", "values": {"host_band_gap_eV": 1.04, "stable_charges": [0, -2], "further_charges_may_be_stable": true, "transition_levels": [{"charges": "0/-2", "above_valence_band_eV": 1.02, "below_conduction_band_eV": 0.02}]}, "structure": {"cell": {"a": 11.528, "b": 4.121, "c": 4.577}, "sites": [["Sn", "4c", 0.1179, 0.25, 0.1162], ["Se", "4c", 0.3536, 0.25, 0.0145]], "relaxed_in": "r²SCAN+rVV10", "starting_structure": "a calculated one from the Open Quantum Materials Database"}, "ground_state": {"method": "r²SCAN+rVV10", "program": "our DFT code", "energy_above_hull_meV_per_atom": 0, "magnetic_order": "none"}, "notes_on_the_results": {"notes": ["VASP then ran HSE06 on three of the defect's structures and on the perfect cell, with the atoms held. Those are the states that were stable in r²SCAN or might become so, and the hybrid hasn't tested any other charge. The valence-band top is the perfect cell's highest level, moved by r²SCAN's step from its k-point to the true top, and the gap of 1.0 eV is HSE06's by our DFT code. These values leave out spin–orbit coupling, which narrows the ground state's gap by 0.03 eV.", "As the Fermi level rises through the gap, the defect's charge goes from 0 to −2. (0/−2) lies 1.02 eV above the valence-band top and 0.02 eV below the conduction-band bottom. It takes more than one electron at once (negative U), and there the charge −1 lies 0.24 eV higher. No positive state was found to be stable in the gap.", "Counting from the valence-band top, the study from r²SCAN+rVV10's energies, in the same gap, has (0/−2) at 0.94 eV.", "At a charge of −2, it has 3 Sn at 2.53 to 2.83 Å, and one Sn atom has moved 1.5 Å away from it. At a charge of 0, it has 2 Se at 2.36 to 2.85 Å and 1 Sn at 2.70 Å, and one Se atom has moved 1.0 Å away from it.", "No run was made at a positive charge, since the search stops where PBEsol shows no level of the defect's own for more holes, so such a state isn't ruled out. That near the conduction-band bottom, and at so high a charge, (0/−2) may not lie in the gap at all, given the error of the correction for the cell's size. Not every starting structure settled in the search for a distortion that traps a hole at a charge of −2, so a lower state at a charge of −1 may have been missed.", "The remaining notes are on the crystal's structure and ground state.", "The crystal's relaxation began in space group Pmc2_1 with 8 atoms in the primitive cell, and ended within 0.03 Å of the higher symmetry of space group Pnma.", "At its size, the gap in r²SCAN+rVV10 is typically 20 to 40% too narrow, by our tests, and can be under half the real one."], "on_the_method": {"known_error": "This sort of defect wasn't checked systematically, but donors' levels deeper than 0.1 eV were 0.3 eV from measured ones on average, and anion vacancies' 0.5 eV."}}, "run_times": {"this_property": ["Our DFT code, r²SCAN single point, 2 runs (8 atoms): 8 s (48 k-points) and 13 s (192 k-points) on 4 vCPUs (AMD EPYC).", "Our DFT code, r²SCAN single point with band energies, 3 runs (8 atoms, 48 k-points): from 11 s (bands at 27 k-points) to 17 s (bands at 50 k-points) on 4 vCPUs (AMD EPYC), summing to 45 s.", "Our DFT code, HSE06 single point with band energies (8 atoms, 72 k-points, bands at 5 k-points): 94 s on 16 vCPUs (AMD EPYC).", "Our DFT code, r²SCAN single point with band energies (8 atoms, 96 k-points, bands at 4 k-points): 16 s on 4 vCPUs (Intel Xeon).", "Our DFT code, r²SCAN DFPT Γ-point phonons, permittivity and Born charges with their ground state (8 atoms, 100 k-points, 440-point k-mesh for the density and further k-points of its own for the field's response): 2.2 min on 16 vCPUs (AMD EPYC).", "pydefect, finite-size charge corrections, 9 runs: 2 to 3 s each on 4 vCPUs (AMD EPYC), summing to 25 s.", "Its runs, timed or not, include those on the perfect crystal, and the semilocal search for the defect's structures."]}}